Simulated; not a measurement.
{"formula": "C14H6K2O18Tb2", "space_group": "P-1", "property": "point defect", "of": {"defect": "F on O's site", "site": ["O", "2i", 0.2089, 0.1383, 0.1853]}, "method": {"name": "r²SCAN+rVV10 supercell at one k-point, searched from several starting structures in PBEsol, corrected for its size, and set against HSE06's band edges", "program": "VASP 6.6.1, with our DFT code for the band edges and the permittivity, and pydefect 0.10.1 for the correction"}, "notes": ["Only the nearest neighbours are listed, so longer bonds may be left out.", "The remaining notes are on the crystal's structure and ground state.", "Tb is calculated as trivalent, with its 4f electrons held in the core, so their moment and levels are left out. Its PAW file is pslibrary's, regenerated with an added f projector that was set by agreement with VASP.", "Tb's filled 4f level can really lie above the anions' bands, and narrow the gap greatly.", "The gap in r²SCAN+rVV10 is usually too narrow, unless a real 4f level lies inside it."], "caution": "Some of these results are doubtful; see the notes after them.", "structure": {"cell": {"a": 6.619, "b": 7.488, "c": 10.797, "alpha": 100.44, "beta": 103.08, "gamma": 106.99}, "sites": [["K", "2i", 0.1317, 0.3765, 0.3966], ["Tb", "2i", 0.1313, 0.8463, 0.2467], ["H", "2i", 0.1344, 0.1754, 0.1102], ["H", "2i", 0.363, 0.2307, 0.2249], ["H", "2i", 0.4399, 0.7848, 0.9357], ["C", "2i", 0.0315, 0.4375, 0.045], ["C", "2i", 0.2964, 0.4799, 0.7259], ["C", "2i", 0.3682, 0.1316, 0.8067], ["C", "2i", 0.4004, 0.4858, 0.8671], ["C", "2i", 0.4346, 0.3246, 0.9042], ["C", "2i", 0.466, 0.6594, 0.964], ["C", "2i", 0.484, 0.0995, 0.5085], ["O", "2i", 0.0078, 0.2667, 0.9883], ["O", "2i", 0.1009, 0.5146, 0.1662], ["O", "2i", 0.1116, 0.3472, 0.6625], ["O", "2i", 0.1649, 0.0363, 0.7561], ["O", "2i", 0.2089, 0.1383, 0.1853], ["O", "2i", 0.3065, 0.1017, 0.4378], ["O", "2i", 0.3635, 0.759, 0.4089], ["O", "2i", 0.392, 0.6088, 0.6789], ["O", "2i", 0.4797, 0.9259, 0.2138]], "relaxed_in": "r²SCAN+rVV10", "starting_structure": "a measured one from the Crystallography Open Database"}, "values": {"stable_charges": null, "transition_levels": null, "formation_energy_with_fermi_level_at_valence_band_top_eV": null, "formation_energy_with_fermi_level_in_mid_gap_eV": null}, "ground_state": {"method": "r²SCAN+rVV10", "program": "our DFT code", "energy_above_hull_meV_per_atom": 98, "magnetic_order_without_4f_moments": "none"}, "notes_on_the_results": {"notes": ["Charges from +1 to −1 were calculated, in a supercell of 126 atoms whose images lie 11.3 Å apart. There, at one mean-value k-point, away from Γ, VASP relaxed 14 defect structures with PBEsol, and then, with r²SCAN+rVV10, the best at each charge that the defect held. A relaxation stops, often at its first step in the second functional, once it is predicted to gain under 4 meV more in the first or 8 meV in the second, and that gain is counted. One that runs out of steps may have up to 50 meV left. The size correction (after Kumagai and Oba) uses a static permittivity of 4.5 to 9.1 by axis. Of three sites it is on the one that is lowest at a charge of +1, by 1.09 and 1.13 eV in PBEsol. Its other charges were started only there, and on another site its levels may differ. Of the nine sites that O has, only three were calculated.", "The band edges are HSE06's, by our DFT code, 4.5 eV apart. Aligned by the mean electrostatic potential, HSE06's valence-band top lies 0.59 eV below r²SCAN+rVV10's, and its conduction-band bottom 0.48 eV above r²SCAN+rVV10's, whose gap is 3.46 eV with the supercell's settings. The 4f electrons of Tb are held in the core, so any band edge, level or trapping that they would bring is left out. Unless it is said below, a deep level stays put while those edges move, so its depth changes by that edge's shift.", "The defect's levels aren't settled, since at a charge of −1 a run didn't finish or didn't settle.", "The study goes on without counting those runs of the defect, so none of the numbers below is settled. As the Fermi level rises through the gap, the defect's charge goes from +1 to −1. (+1/−1) isn't settled: at a charge of 0, the search for a trapped electron found only one that has at most a quarter of its orbital on any one atom, and whose depth this method can't give. Such a carrier can still be a small polaron that one atom shares with its neighbours. By r²SCAN or r²SCAN+rVV10, with the self-interaction taken out, most that we examined had over two thirds of their orbital on seven atoms. The charge of −1 may not be stable at all, since the state at a charge of 0 may lie lower. At a charge of −1 the electron has a wide orbital made of the band's own states, so that electron's energy is counted from the conduction-band bottom, and moves with it from r²SCAN to HSE06.", "At a charge of +1, it has 1 H at 1.24 Å, where O had 2 H at 0.99 Å (of which 1 H is now 1.59 Å away). At a charge of −1, it has 1 H at 1.31 Å, where O had 2 H at 0.99 Å (of which 1 H is now 2.19 Å away), and one H atom has moved 1.2 Å away from the defect's site.", "Formation energy, not settled: 0.71 eV with the Fermi level in mid-gap (−1.55 eV at the valence-band top and 2.17 eV at the conduction-band bottom), with chemical potentials, counted from the elements at 0 K, of −3.45 eV for F and −2.08 eV for O, in equilibrium with elemental C, solid CO₂ from the Materials Project, solid H₂O from the Materials Project, solid KHCO₃ from the Materials Project, solid KTb(CO₃)₂ (structure by analogy) and solid Tb(CO₃)F (structure by analogy). By these energies the crystal can't form from H₂ and O₂ at 1000 K and 1 bar (−0.71 eV for H and −1.10 eV for O), so, of the growths that its competing phases allow, the one that needs the least of those gases is taken, whether or not it is the best. Where the energy is below zero, the defect would form until it had moved the Fermi level. The competing phases have Tb only as trivalent, so a real phase with another valence could raise the defect's least cost. These energies put the crystal 98 meV per atom above its competing phases of other formulas, so it is taken as level with them, which narrows the chemical potentials' range or fixes them.", "At a charge of −1 at least one starting structure didn't settle, or rearranged the whole cell, and is left out. At a charge of −1 the extra electrons spread widely from each of the search's usual starting structures that settled in PBEsol, whose conduction band lies too low. A DX centre isn't ruled out.", "These further numbers aren't settled. A state at a charge of 0 isn't counted, since a carrier might trap itself more deeply. If it is counted, then by r²SCAN+rVV10's own states, at +1, 0 and −1, (+1/0) lies 1.38 eV below the conduction-band bottom. At a charge of 0 the search for a trapped electron found one that is bound by 2.11 eV, but only 24% of it lies on its leading atom. The distortion that traps the electron costs 1.04 eV, so that its light would peak at 1.38 eV."], "on_the_method": {"known_error": "Twenty donors' levels were 0.15 eV from measured ones on average, but the seven deeper than 0.1 eV were 0.4 off and the worst 1.4; formation energies were 0.5 eV off for Schottky and Frenkel pairs, nearly all in halides, and a like calculation of neutral oxygen vacancies was 0.8 eV off."}}, "run_times": {"this_property": ["Our DFT code, r²SCAN single point, 2 runs (42 atoms): 6 s (24 k-points) and 17 s (96 k-points) on 16 vCPUs (Intel Xeon).", "Our DFT code, r²SCAN single point with band energies, 3 runs (42 atoms): from 13 s (60 k-points, bands at 4 k-points) to 24 s (24 k-points, bands at 91 k-points) on 16 vCPUs (Intel Xeon), summing to 52 s.", "Our DFT code, HSE06 single point with band energies (42 atoms, 18 k-points, bands at 3 k-points): 8.4 min on 16 vCPUs (Intel Xeon).", "Our DFT code, r²SCAN DFPT Γ-point phonons, permittivity and Born charges with their ground state (42 atoms, 24 k-points, 128-point k-mesh for the field's response in a reduced basis): 55 min on 16 vCPUs (Intel Xeon).", "pydefect, finite-size charge corrections, 21 runs: 2 to 4 s each on 4 vCPUs, summing to 53 s.", "Its runs, timed or not, include those on the perfect crystal, and any on an element, but not those behind its hull of competing phases."]}}